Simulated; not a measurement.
{"formula": "YAg(CO3)2", "space_group": "C2/c", "property": "electronic permittivity and Born charges", "method": {"name": "HSE06 perturbation theory, with the ions held, on the structure from r²SCAN", "program": "dft", "known_error": "In our tests of HSE06 on 19 crystals without moments, the electronic permittivity was typically 2% from the measured one, and at worst 35% too low."}, "notes": ["The indices and the reflectance, at normal incidence, hold well below the gap and above the vibrations, and the polarisability is by Clausius and Mossotti's relation. A single permittivity is a mean over directions, and the single index and the reflectance follow from the mean electronic permittivity. The principal indices are listed lowest first, and the birefringence is their spread.", "Tensors have x along a and y in the plane of a and b, and a Born tensor is that of the atom at its site's listed position, with a row for each direction of the field. An element's sites are numbered in the structure's order.", "The structure's stability wasn't tested in HSE06.", "The remaining notes are on the crystal's structure and ground state.", "r²SCAN puts Cu's and Ag's filled d levels too high, so such a compound's gap is typically 0.8 to 1.5 eV too narrow, and can close."], "structure": {"cell": {"a": 9.583, "b": 8.234, "c": 7.195, "beta": 119.97}, "sites": [["Ag", "4e", 0, 0.0704, 0.25], ["Y", "4e", 0, 0.5873, 0.25], ["C", "8f", 0.239, 0.3642, 0.2792], ["O", "8f", 0.0932, 0.3753, 0.1169], ["O", "8f", 0.1537, 0.2151, 0.7327], ["O", "8f", 0.2364, 0.0565, 0.5526]], "relaxed_in": "r²SCAN", "starting_structure": "a calculated one from the Alexandria database"}, "values": {"electronic_permittivity": 2.96, "refractive_index": 1.72, "principal_refractive_indices": [1.66, 1.712, 1.791], "birefringence": 0.131, "reflectance_below_the_gap": 0.07, "electronic_polarisability_Å3_per_formula_unit": 11.6, "electronic_permittivity_tensor": [[3.09, 0, 0.14], [0, 2.76, 0], [0.14, 0, 3.05]], "born_charges_e": [{"site": "Ag", "mean": 1.25, "tensor": [[1.08, 0, 0.18], [0, 1.16, 0], [0.33, 0, 1.5]]}, {"site": "Y", "mean": 4.11, "tensor": [[4.37, 0, 0.1], [0, 4.19, 0], [-0.23, 0, 3.77]]}, {"site": "C", "mean": 2.38, "tensor": [[2.92, -1.13, 0.52], [-1.22, 1.45, 0.57], [0.34, 0.7, 2.79]]}, {"site": "O1", "mean": -1.77, "tensor": [[-1.75, 0.34, -0.69], [0.33, -1.16, 0.02], [-0.51, 0.06, -2.41]]}, {"site": "O2", "mean": -1.78, "tensor": [[-2.57, 1.17, 0.08], [1.16, -1.8, -0.15], [0.08, -0.1, -0.96]]}, {"site": "O3", "mean": -1.51, "tensor": [[-1.32, 0.46, -0.06], [0.51, -1.17, -0.41], [0.04, -0.51, -2.05]]}]}, "ground_state": {"method": "r²SCAN", "program": "dft", "energy_above_hull_meV_per_atom": 9, "magnetic_order": "none"}, "run_times": {"this_property": ["HSE06 single point (20 atoms, 12 k-points): 25 s on 16 vCPUs (Intel Xeon).", "HSE06 DFPT permittivity and Born charges with their ground state (20 atoms, 12 k-points, further k-points of its own for the field's response): 2.2 min on 16 vCPUs (Intel Xeon).", "Together these used 41 vCPU-minutes."]}}